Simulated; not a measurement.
{"formula": "Ba2Sr6Pt", "space_group": "Fm-3m", "property": "orbital make-up of the electronic states", "method": {"name": "r²SCAN, with Löwdin's projections of the states", "program": "our DFT code", "known_error": "In our tests on 61 crystals, our DFT code and VASP agreed within 0.05 eV on a centre and 1 point on a share nine times in ten, but another choice of orbitals often changes a share by 10 to 60% of itself, and typically moves a centre by 0.1 eV, or by 0.3 for an early metal's d and 0.7 for a metal's p."}, "notes": ["Our DFT code projects the states on free atoms' orbitals, made orthogonal by Löwdin's method, and our own script averages over energy, so counts and shares are approximate.", "A shell's centre is the mean energy of the middle 80% of its filled states, over all its element's atoms, and its marks are the means around their 10% and 90% points. Its count includes its share of the bonds, so a formally empty shell has one too.", "Energies are from the Fermi level, and states are counted down to −12 eV, or −17 for Ba 5p. A shell may have gaps between its marks, so its centre is a mean and needn't be a level. Weight in a distant band can pull a mark far out, and the centre too.", "Densities of states are of both spins, and are converged to about 5%, except beside narrow peaks and in dips. Those at the Fermi level are averaged over about 0.1 eV, so beside a steep edge they take in its tail.", "The rest of the states lies in shells that aren't named, such as most elements' outer s, or in no orbital, as between the atoms. Most metals' empty p shells aren't projected on, so their neighbours' counts and shares take in part of that weight.", "The empty d shells of Ba and Sr are projected on for the shares, and not for the counts.", "The d shells of Ba and Sr are wide enough to take in part of the neighbours' states, so their weight at the Fermi level can be too high.", "These states are calculated without spin–orbit coupling, which would split Ba 5p and Pt 5d."], "caution": "The crystal's structure or ground state is in some doubt; see the notes after the results.", "structure": {"cell": {"a": 12.369}, "sites": [["Ba", "8c", 0.25, 0.25, 0.25], ["Sr", "24e", 0.2421, 0, 0], ["Pt", "4a", 0, 0, 0]], "relaxed_in": "r²SCAN", "starting_structure": "a calculated one from the Alexandria database"}, "values": {"filled_shells": {"Ba 5p": {"electrons_per_atom": 6.0, "centre_eV": -14.78, "lower_mark_eV": -14.8, "upper_mark_eV": -14.8}, "Pt 5d": {"electrons_per_atom": 9.6, "centre_eV": -3.08, "lower_mark_eV": -3.1, "upper_mark_eV": -3.0}}, "states_at_the_fermi_level_per_eV_per_atom": 0.7, "mean_states_per_eV_per_atom_in_ranges_from_the_fermi_level": {"−1.5 to 0 eV": 0.79, "−0.3 to 0 eV": 0.88, "0 to 0.3 eV": 0.82, "0 to 1.5 eV": 1.5}, "shares_at_the_fermi_level_percent": {"Sr 4d": 50, "Ba 5d": 32, "the rest": 18}, "states_at_the_fermi_level_per_eV_per_atom_of_its_element": {"Ba 5d": 1.0, "Sr 4d": 0.52, "Pt 5d": 0.026}}, "ground_state": {"method": "r²SCAN", "program": "our DFT code", "energy_above_hull_meV_per_atom": 5, "magnetic_order": "ferromagnetic"}, "notes_on_the_results": {"notes": ["Within 1.5 eV of the Fermi level the density of states, per eV and atom and averaged over about 0.1 eV, is highest (2.15) at +1.35 eV. Within 1.5 eV of the Fermi level it is lowest (0.50) at the lower end of that range.", "The remaining notes are on the crystal's structure and ground state.", "DFT often gives a metal weak moments that the real one lacks, so this one's may not be real."]}, "run_times": {"this_property": ["Our DFT code, r²SCAN single point with density of states, 4 runs (9 atoms, 9×9×9 k-mesh for the density of states, spin-polarised): from 20 s (5×5×5 k-mesh) to 81 s (8×8×8 k-mesh) on 16 vCPUs (AMD EPYC), summing to 3.3 min.", "Of these, the runs added for the analysis of the shells (methods run: r²SCAN) used 26 vCPU-minutes.", "Of these, the runs added for the analysis of the Fermi level (methods run: r²SCAN) used 27 vCPU-minutes.", "A calculation may also rest on runs that weren't added for it."]}}